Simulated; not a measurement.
{"formula": "LiInS2", "space_group": "Pna2_1", "property": "an insulator's band gap by Slater's half-occupation idea, a semilocal stand-in for GW", "method": {"name": "the DFT-1/2 method, starting from the crystal as relaxed in r²SCAN", "program": "VASP 6.6.1; Quantum ESPRESSO 7.5 for the free atoms' tabulated potentials", "run_in": "PBEsol-1/2", "in_general": "Ferreira, Marques and Teles's method (2008) adds to PBEsol the change in an atom's potential on losing half an electron, cut off to give the widest gap. It is self-consistent, without spin–orbit coupling. Against Tran and Blaha's measured gaps (2017), ours average 0.3 eV too wide for 32 semiconductors (at worst 1.0), and too narrow for five wide-gap oxides (0.5), seven wide-gap halides (1.0), and copper(I) oxide and halides (0.9). Quantum ESPRESSO's atomic code gives that change in the potential, and VASP the levels. Our own scripts trim the change, add it to the PAW data, choose the shells and radii, and find the band edges.", "caveats": ["Its base functional and its rule for d shells were kept here partly because the alternatives overshot measured gaps further, and this crystal may have been among those compared."]}, "values": {"band_gap_in_PBEsol-1/2_in_eV": 3.49, "excess_of_the_least_direct_gap_over_the_band_gap_in_PBEsol-1/2_in_eV": 0}, "structure": {"cell": {"a": 6.934, "b": 8.095, "c": 6.527}, "sites": [["Li", "4a", 0.0852, 0.1242, 0], ["In", "4a", 0.0812, 0.6256, 0.0019], ["S", "4a", 0.081, 0.6279, 0.3818], ["S", "4a", 0.083, 0.1231, 0.3751]], "relaxed_in": "r²SCAN", "starting_structure": "a measured one from the Crystallography Open Database"}, "notes_on_the_results": {"notes": ["Band gap in PBEsol-1/2, by VASP, on the structure that r²SCAN gave: 3.49 eV, direct, at Γ.", "In plain PBEsol, the valence top's projection on the atoms' orbitals is 91% S p. Half an electron was taken from S 3p.", "The radius was scanned on a coarser k-mesh, where plain PBEsol gives a gap of 2.18 eV. With S 3p's potential cut off at 1.57, 1.83 and 2.14 Å, the gap is 3.14, 3.45 and 3.42 eV, so 1.95 Å was taken, at the peak of a curve through those.", "With the correction, the projection is 91% S p at the valence top, and 46% In s, 27% S p and 24% S s at the conduction bottom.", "Band gap in r²SCAN itself, by our DFT code in the ground state: 2.76 eV, direct, at Γ."]}, "run_times": {"this_calculation": ["VASP, PBEsol-1/2 ground state and band-edge search, with the coarser runs that choose the correction (16 atoms, 36 k-points): 4.8 min on 16 vCPUs (AMD EPYC)."]}}